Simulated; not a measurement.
{"formula": "MnSn4Se5", "space_group": "I4", "property": "band gap", "method": {"name": "HSE06, without phonons or spin–orbit coupling, but for the values that name the coupling", "program": "dft", "known_error": "In our tests on eight chalcogenides of divalent manganese, HSE06 missed the measured gap by 0.3 eV on average, and was about 1 eV too narrow in the one oxide."}, "notes": ["Whether the gap is direct is judged in the zone of the magnetic cell, which is twice as large as the crystal's primitive cell and folds its bands.", "HSE06 can hold up moments and open a false gap in a compound that is really a metal, as many with one d electron or a mixed valence are.", "That is with the moments along c, and is only an estimate, since a magnet's band edges may be other states in the two methods.", "The remaining notes are on the crystal's structure and ground state.", "A non-collinear magnetic order, of which none was calculated, may be lower.", "r²SCAN+rVV10 can choose the wrong magnetic order, or give one to a crystal that really has none."], "values": {"band_gap_eV": 0.64, "gap_type": "indirect", "least_direct_gap_eV": 0.76, "band_gap_with_spin_orbit_eV": 0.59}, "structure": {"cell": {"a": 9.305, "c": 5.984}, "sites": [["Mn", "2a", 0, 0, 0], ["Sn", "8c", 0.1046, 0.2964, 0.5207], ["Se", "2a", 0, 0, 0.5521], ["Se", "8c", 0.098, 0.2738, 0.0426]], "relaxed_in": "r²SCAN+rVV10", "starting_structure": "a calculated one from the Alexandria database"}, "ground_state": {"method": "r²SCAN+rVV10", "program": "dft", "energy_above_hull_meV_per_atom": 63, "band_gap_eV": 0.48, "band_gap_with_spin_orbit_eV": 0.43, "magnetic_order": "antiferromagnetic"}, "notes_on_the_results": {"notes": ["The gap with spin–orbit coupling is HSE06's, less the 0.05 eV that the coupling takes from the gap in r²SCAN+rVV10 on this structure."]}, "run_times": {"this_property": ["HSE06 single point with band energies (20 atoms, 18 k-points, bands at 9 k-points, spin-polarised): 2.1 min on 32 vCPUs (AMD EPYC).", "PBEsol+U single point, 2 runs (20 atoms, 6 k-points, spin-polarised): 14 to 19 s each on 4 vCPUs (AMD EPYC).", "PBEsol+U search for the lowest filling of the orbitals (20 atoms, 6 k-points, spin-polarised, light settings): 30 s on 4 vCPUs (AMD EPYC).", "HSE06 single point with band energies (20 atoms, 18 k-points, bands at 9 k-points, spin-polarised): 11 min on 32 vCPUs (AMD EPYC).", "Together these used 7.2 vCPU-hours."]}}